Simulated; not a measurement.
{"formula": "GdAcO3", "space_group": "Pnma", "property": "effective masses", "method": {"name": "r²SCAN without spin–orbit coupling or phonons, as the bare bands' conductivity masses, averaged over each edge's carriers at 300 K", "program": "The DFT code and BoltzTraP2 26.3.1"}, "notes": ["A carrier's mass is the harmonic mean over directions.", "The distance to the next band is the least at one k-point, among the states within 0.1 eV of the edge.", "Spin–orbit coupling on its heavy atoms can change the masses markedly.", "The moments are held in their order, which a real crystal may have lost at 300 K. Another order, even of nearly the same energy, can halve or double a heavy mass.", "Coordinates of k are in the reciprocal axes of the conventional cell.", "The remaining notes are on the crystal's structure and ground state.", "The gap in r²SCAN is typically 20 to 30% too narrow, by our tests.", "r²SCAN can choose the wrong magnetic order, or give one to a crystal that really has none."], "caution": "Some of these results are doubtful; see the notes after them.", "values": {"electron_mass_mₑ": 0.38, "electron_masses_by_direction_mₑ": {"along b": 0.35, "along c": 0.39, "along a": 0.39}, "electron_density_of_states_mass_mₑ": 0.37, "effective_density_of_conduction_states_at_300_K_per_cm3": 5.7e+18, "conduction_bottom_at": "Γ", "distance_to_the_next_conduction_band_of_its_spin_eV": 0.35, "hole_mass_mₑ": 4.4, "hole_masses_by_direction_mₑ": {"along c": 3.1, "along a": 3.9, "along b": 10}, "hole_density_of_states_mass_mₑ": 11, "effective_density_of_valence_states_at_300_K_per_cm3": 9.4e+20, "valence_top_at": "near k = (0.18, 0.03, 0.35)", "distance_to_the_next_valence_band_of_its_spin_eV": 0.0}, "structure": {"cell": {"a": 6.252, "b": 8.724, "c": 6.063}, "sites": [["Gd", "4a", 0, 0, 0], ["Ac", "4c", 0.0491, 0.25, 0.4851], ["O", "4c", 0.4457, 0.25, 0.622], ["O", "8d", 0.1972, 0.5656, 0.696]], "relaxed_in": "r²SCAN", "starting_structure": "a calculated one from the Open Quantum Materials Database"}, "ground_state": {"method": "r²SCAN", "program": "dft", "energy_above_hull_meV_per_atom": 8, "magnetic_order": "antiferromagnetic", "kind_of_order_is_decided_in_this_method": false}, "notes_on_the_results": {"notes": ["The remaining notes are on the crystal's structure and ground state.", "The magnetic order is undecided, since the lowest states are too close to rank with confidence.", "The gap depends on the order: in r²SCAN and on the same k-points, another state, with a net moment of 3.5 μB per formula unit, has a gap that is 0.26 eV narrower."], "on_the_method": {"known_error": "We have no test on magnets or on bands as narrow as its holes', whose masses depend strongly on the functional, and whose real carriers often hop as small polarons."}}, "run_times": {"this_property": ["r²SCAN single point with band energies, 7 runs (20 atoms, 120 k-points, spin-polarised): from 1.8 min (bands at 1 k-point) to 5.2 min (bands at 265 k-points) on 16 vCPUs (Intel Xeon), summing to 22 min.", "BoltzTraP2, band interpolation and Boltzmann transport (20 atoms, 24 bands, 725 irreducible k-points): 28 s on 4 vCPUs (AMD EPYC).", "Together these used 5.8 vCPU-hours."]}}